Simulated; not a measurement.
{"formula": "MnCmTeO6", "space_group": "C2/c", "property": "refractive index and optical absorption", "method": {"name": "r²SCAN+U by independent particles, moved to HSE06's gap, without excitons, local fields, phonons or spin–orbit coupling", "program": "dft", "known_error": "We have no test on magnets, and in our tests on 54 other crystals with direct gaps over 1.2 eV, it missed the refractive index measured below the gap by 3% on average."}, "notes": ["The onsets share the error of HSE06's gap. We have no test on such magnets, and in our tests on four magnetic dioxides of actinides HSE06 missed the measured gap by 0.3 eV on average.", "The remaining notes are on the crystal's structure and ground state.", "Nearly all the compounds of Cm from which the hull is built are copies of like elements' compounds, so a missing competing phase is likelier than usual.", "In our tests on oxides, the gap in r²SCAN with a U missed measured ones by 0.5 eV on average, and was about as often too wide as too narrow.", "r²SCAN+U can choose the wrong magnetic order, or give one to a crystal that really has none.", "With a U, an order of the d orbitals can distort a crystal far more than it really does."], "structure": {"cell": {"a": 5.322, "b": 8.799, "c": 10.061, "beta": 91.56}, "sites": [["Mn", "4e", 0, 0.3286, 0.25], ["Cm", "4a", 0, 0, 0], ["Te", "4e", 0, 0.6652, 0.25], ["O", "8f", 0.1304, 0.4962, 0.3562], ["O", "8f", 0.1604, 0.1932, 0.8652], ["O", "8f", 0.192, 0.1752, 0.3509]], "relaxed_in": "r²SCAN+U (U = 1.7 eV on Mn)", "starting_structure": "a guess, made by putting other elements into another crystal's structure, with its cell estimated from like compounds, by learned potentials and a fit to DFT's volumes"}, "values": {"refractive_index_at_long_wavelengths": 2.0, "electronic_permittivity": 3.99, "refractive_index_at_589_nm": 2.05, "refractive_index_at_589_nm_by_polarisation": {"at 39° from c": 1.95, "at 40° from a": 2.06, "at 4° from b": 2.13}, "birefringence_at_long_wavelengths": 0.15, "birefringence_at_589_nm": 0.178, "abbe_number": 24, "onset_of_direct_absorption_at_1_per_μm_eV": 3.17, "onset_above_band_gap_eV": 0.17, "onset_of_direct_absorption_at_10_per_μm_eV": 4.03, "direct_absorption_at_589_nm_per_μm": 0, "efficiency_of_an_ideal_solar_cell_0.5_μm_thick_by_direct_absorption_percent": 2.1}, "ground_state": {"method": "r²SCAN+U", "program": "dft", "energy_above_hull_meV_per_atom": 0, "magnetic_order": "antiferromagnetic"}, "notes_on_the_results": {"notes": ["Every transition is moved up by 1.56 eV, which makes the least direct gap 3.05 eV, as in HSE06. The band gap in HSE06 is 3.00 eV, and without phonons nothing is absorbed between the two.", "The transition across r²SCAN+U's least direct gap is weak: its Kane energy 2|p|²/m is 0.01 eV, as a mean over polarisations. No transition at that point up to 3.0 eV higher has a mean Kane energy of 1 eV.", "Some polarisation reaches 1 per μm at 3.12 eV, and at 3.22 eV all of them do, a spread of 0.10 eV. The first polarisation lies at 27° from a and the last at 48° from c, 66° apart.", "Up to 10 eV, the mean ε₂, smoothed by 0.1 eV, has peaks of 0.36 at 3.3 eV, 1.3 at 4.1 eV, 3.2 at 7.1 eV and 4.6 at 8.5 eV.", "Sunlight (AM1.5G) offers 1.9 mA/cm² above the band gap of 3.00 eV, of which a film 500 nm thick on a mirror, with no reflection at its front, absorbs 0.9. With only the radiative loss of a perfect absorber with that gap, a film's efficiency would be 2.1%. That is as uncertain as the absorption near the edge.", "The shift exceeds the gap that it corrects, so the strength of the absorption near the edge is uncertain. Where that absorption is strong, the index is uncertain too, even at long wavelengths. In a magnet one shift for all transitions is crude, and those within an ion's own shell, which colour many such crystals, are missing. If p, d or f levels of Cm and Te form a band edge, spin–orbit coupling mixes them, which can brighten a weak or forbidden transition, though not one that parity forbids, and can shrink the spread between polarisations. r²SCAN+U misplaces the f levels of Cm, so the transitions from or to them are unreliable.", "The remaining notes are on the crystal's structure and ground state.", "The crystal's relaxation began in space group P-31c with 18 atoms in the primitive cell, and didn't keep that symmetry."]}, "run_times": {"this_property": ["HSE06 single point with band energies (36 atoms, 16 k-points, bands at 6 k-points, spin-polarised): 13 min on 32 vCPUs (Intel Xeon).", "r²SCAN+U single point with independent-particle optics, 2 runs (36 atoms, 96 k-points, spin-polarised): 4.4 min (1 k-point for the optics, 114 empty bands) and 57 min (171 empty bands, k·p interpolation between the k-points) on 16 vCPUs (Intel Xeon).", "Together these used 23 vCPU-hours."]}}